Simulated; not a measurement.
{"subject": "Segregation of Ag to the coincidence interface of Ru(0001) with bcc Ta(110)", "series": ["Guests at the coincidence interface of Ru(0001) with bcc Ta(110), in which the guest changes", "Ag at the interfaces of Ru (hcp), in which the other material or the faces that meet changes"], "method": "Plane-wave PAW r²SCAN, at a cutoff of 450 eV, with no spin–orbit coupling, zero-point energy or entropy. The periodic cell has 124 sites and one guest for every 0.76 nm² of the interface, 8.1 Å from its images. Its size is fixed, and its second interface, whose atoms are held, is 15.1 Å away across the Ru. The learned potential PET-MAD proposed forms at the interface from 27 starts. r²SCAN relaxed 7 of those forms, mostly the likeliest to be lowest. The perfect crystal, in a cell of 96 sites, was searched likewise. The starts had the guest both on sites and in holes, and an atom that it replaces goes to the perfect crystal. A guest beside a vacancy wasn't tried, and a large one may lie lower there. Nor was it tried on the sites of the Ta or inside that, where it may lie lower. Relaxations ran to 0.015 eV/Å, looser than the program's default, on 5 k-points with a Gaussian smearing of 0.25 eV. Each energy is a single point on 31 k-points, at a smearing of 0.15 eV, with a search for lower electronic states, extrapolated to no smearing. In those the program solves a few k-points and interpolates to the rest, which isn't its default, and the search's trials take a coarser mesh. The other cells' meshes are about as dense. The other methods are such single points on r²SCAN's lowest structures, scaled to their own volume of Ru: PBEsol (360 eV, lengths × 0.9954) and RPBE (360 eV, lengths × 1.0116). Neighbours are an element's atoms up to 1.25 times as far as its nearest. A segregation energy is a form's energy less that of the guest's lowest form in the perfect crystal, so a negative one means that the interface binds it. Whether the guest would dissolve or precipitate isn't tested.", "known_errors": "In our tests on 6 cases at interfaces, twice the area moved the lowest segregation energy by 0.04 eV on average (8% of the mean size, and at most 0.11 eV), and the change in the work of separation by 0.07 eV on average (8% of the mean size, and at most 0.18 eV). Harder searches on other potentials found a form over 0.05 eV lower, in the bulk or at the interface, in none of 20 random cases, and on the faces in 4 of 20. None of those tests had a compound wire or SiO2. ", "lab_check": "Too few measurements could be compared to pass or fail our segregation energies at interfaces. Against the only one, a loosely measured enthalpy at Al's interface with Al₂O₃, r²SCAN bound the guest too weakly, by 57% of the measured size.", "clean_interface": {"method": "r²SCAN", "surface_cells_of_wire_and_partner": [6, 5], "angle_between_their_shortest_lattice_vectors_deg": 19.5, "wire_strain_percent": 0, "partner_principal_strains_percent": [0.2, -1.8], "wire_thickness_A": 15.1, "partner_thickness_A": 9.4, "wire_atoms_in_a_full_layer": 12, "wire_atoms_added_at_the_interface": 0, "wires_outer_layers": [{"atoms": 12, "spacing_from_the_partners_first_layer_A": 2.3}], "pairs_across_the_interface": {"Ru-Ta": {"shortest_A": 2.49, "within_3.79_A": {"pairs_per_nm2": 57.9, "mean_A": 3.06}}}, "work_of_separation_J_m2": 5.22, "work_of_parting_one_layer_within_the_wire_J_m2": 4.83, "found_by": "learned potentials' searches over translations and the number of the wire's atoms, with the lowest forms relaxed in r²SCAN. The orientation and termination were chosen, and the interface was kept sharp."}, "in_the_perfect_crystal": [{"form": "in place of Ru", "r²SCAN": {"site_without_the_guest": {"neighbours": "12 Ru at a mean 2.67 Å", "Voronoi_volume_A3": 13.5}, "guest_to_neighbours_A": {"Ru": [2.69, 2.69, 2.69, 2.7, 2.7, 2.7, 2.74, 2.74, 2.74, 2.74, 2.74, 2.74]}, "guest_Voronoi_volume_A3": 14.2, "largest_move_of_the_host_A": 0.06, "guest_Bader_charge_e": -0.12}}], "at_the_interface": [{"form": "in place of Ru, 1.1 Å from the plane", "such_places_per_nm2": 2.63, "r²SCAN": {"site_without_the_guest": {"neighbours": "9 Ru at a mean 2.69 Å and 3 Ta at a mean 2.88 Å", "Voronoi_volume_A3": 14.4}, "guest_to_neighbours_A": {"Ru": [2.69, 2.72, 2.73, 2.74, 2.75, 2.75, 2.78, 2.8, 2.82], "Ta": [2.72, 2.83, 3.04]}, "guest_Voronoi_volume_A3": 15.2, "largest_move_of_the_host_A": 0.1, "guest_Bader_charge_e": -0.35}}, {"form": "in place of Ru, 1.1 Å from the plane (the roomiest site)", "such_places_per_nm2": 2.63, "r²SCAN": {"site_without_the_guest": {"neighbours": "1 Ta at a mean 2.49 Å and 9 Ru at a mean 2.70 Å", "Voronoi_volume_A3": 14.6}, "guest_to_neighbours_A": {"Ta": [2.56], "Ru": [2.69, 2.69, 2.69, 2.73, 2.75, 2.79, 2.79, 2.8, 2.84]}, "guest_Voronoi_volume_A3": 15.5, "largest_move_of_the_host_A": 0.08, "guest_Bader_charge_e": -0.3}}, {"form": "in place of Ru, 1.1 Å from the plane", "such_places_per_nm2": 2.63, "r²SCAN": {"site_without_the_guest": {"neighbours": "9 Ru at a mean 2.68 Å and 3 Ta at a mean 2.88 Å", "Voronoi_volume_A3": 14.3}, "guest_to_neighbours_A": {"Ru": [2.68, 2.71, 2.73, 2.74, 2.74, 2.75, 2.77, 2.8, 2.83], "Ta": [2.7, 2.84, 3.09]}, "guest_Voronoi_volume_A3": 15.1, "largest_move_of_the_host_A": 0.09, "guest_Bader_charge_e": -0.35}}, {"form": "in place of Ru, 1.2 Å from the plane", "such_places_per_nm2": 2.63, "r²SCAN": {"site_without_the_guest": {"neighbours": "9 Ru at a mean 2.69 Å and 3 Ta at a mean 2.88 Å", "Voronoi_volume_A3": 14.2}, "guest_to_neighbours_A": {"Ru": [2.63, 2.69, 2.69, 2.73, 2.73, 2.77, 2.82, 2.83, 2.84], "Ta": [2.65, 2.97, 3.03]}, "guest_Voronoi_volume_A3": 15.0, "largest_move_of_the_host_A": 0.16, "guest_Bader_charge_e": -0.36}}, {"form": "in place of Ru, 1.2 Å from the plane", "such_places_per_nm2": 2.63, "r²SCAN": {"site_without_the_guest": {"neighbours": "1 Ta at a mean 2.49 Å and 9 Ru at a mean 2.69 Å", "Voronoi_volume_A3": 14.5}, "guest_to_neighbours_A": {"Ta": [2.57, 3.21], "Ru": [2.66, 2.71, 2.72, 2.72, 2.74, 2.75, 2.76, 2.78, 2.83]}, "guest_Voronoi_volume_A3": 15.3, "largest_move_of_the_host_A": 0.09, "guest_Bader_charge_e": -0.3}}, {"form": "in place of Ru, 1.2 Å from the plane", "such_places_per_nm2": 2.63, "r²SCAN": {"site_without_the_guest": {"neighbours": "3 Ta at a mean 2.90 Å and 9 Ru at a mean 2.69 Å", "Voronoi_volume_A3": 14.2}, "guest_to_neighbours_A": {"Ru": [2.62, 2.69, 2.71, 2.72, 2.73, 2.76, 2.79, 2.81, 2.83], "Ta": [2.62, 2.99, 3.14]}, "guest_Voronoi_volume_A3": 15.0, "largest_move_of_the_host_A": 0.1, "guest_Bader_charge_e": -0.35}}, {"form": "in place of Ru, 3.3 Å from the plane (the tightest site)", "such_places_per_nm2": 2.63, "r²SCAN": {"site_without_the_guest": {"neighbours": "12 Ru at a mean 2.67 Å", "Voronoi_volume_A3": 13.4}, "guest_to_neighbours_A": {"Ru": [2.68, 2.68, 2.69, 2.7, 2.72, 2.72, 2.72, 2.73, 2.74, 2.77, 2.77, 2.79]}, "guest_Voronoi_volume_A3": 14.3, "largest_move_of_the_host_A": 0.19}}], "cohesion": {"method": "The cell is parted between its two materials by 13 Å of vacuum, with a dipole correction, and relaxed. The change in the work of separation is the guest's energy on the faces less that in its lowest form at the interface (Rice and Wang's measure), so a positive one strengthens it and a negative one embrittles it. This is ideal brittle parting, with no plasticity, and it matters only as far as the guest gathers there. r²SCAN relaxed 4 of the potential's forms on the faces. The two materials stay joined at the cell's second interface.", "lab_check": "This sort missed its lab check, of the sign of a guest's effect on adhesion. With the guest in the lowest form that counted on either face, r²SCAN (in some cases r²SCAN+rVV10) had the right sign in 12 of 13 cases where it lowers a measured adhesion, and in 6 of 11 where it raises one (3 of 11 before we found values on oxides' faces unsound, and stopped counting them). With the guest kept on the wire's face those were 9 of 13 and 9 of 11. Most of the measurements are loose, and a bare face can be far more reactive than a real one.", "doubts": ["Some of these results are doubtful; see the notes after them."], "with_the_guest_on_the_face_of_the_wire": {"form": "added, 2.2 Å beyond the outermost plane of the face of Ru", "r²SCAN": {"guest_to_neighbours_A": {"Ru": [2.74, 2.74, 2.74]}, "largest_move_of_the_host_A": 0.02, "guest_Bader_charge_e": 0.03, "change_in_work_function_eV": -0.59, "segregation_energy_eV": -1.89}, "change_in_work_of_separation_eV_per_guest": {"r²SCAN": -1.26, "PBEsol": -1.11, "RPBE": -1.48}}, "with_the_guest_on_the_face_of_the_other_material": {"form": "added, 2.1 Å beyond the outermost plane of the face of Ta", "r²SCAN": {"guest_to_neighbours_A": {"Ta": [2.76, 2.76, 3.1, 3.11]}, "largest_move_of_the_host_A": 0.09, "guest_Bader_charge_e": -0.42, "change_in_work_function_eV": -0.47}}, "notes_on_the_results": {"doubts": ["The clean Ru parts more easily within itself, so this isn't where the joint would break, and its own atoms may also gain by staying on the other face."]}}, "structure": {"about": "The lowest form at the interface, relaxed in r²SCAN, in Å, from the guest outwards. The interface is normal to z.", "cell": [[-4.056, 7.026, 0.0], [-6.76, -7.026, 0.0], [-0.544, -0.341, 24.447]], "atoms": "Ag 0.00 0.00 0.00; Ru -2.69 -0.14 -0.03; Ru -1.32 0.73 -2.26; Ta 1.50 -0.02 2.28; Ru 1.54 2.25 -0.07; Ru 1.32 -2.40 -0.08; Ru -1.31 2.41 -0.06; Ru 1.42 0.71 -2.25; Ru 0.02 -1.62 -2.26; Ru 2.79 -0.12 -0.03; Ru -1.36 -2.47 -0.07; Ta -0.94 -1.43 2.26; Ta -1.59 1.34 2.23; Ta 0.83 2.81 2.24; Ru 0.08 3.03 -2.21; Ru -2.66 -1.63 -2.20; Ru 2.73 -1.63 -2.20; Ta 2.07 -2.87 2.27; Ru 0.05 -0.05 -4.32; Ta -3.97 -0.02 2.23; Ru -0.01 4.57 -0.07; Ru -4.00 0.69 -2.22; Ta -0.04 0.65 4.59; Ta 3.87 1.32 2.23; Ru 2.76 3.07 -2.23; Ru 4.10 0.74 -2.21; Ru -1.27 -3.98 -2.24; Ru 1.40 -3.96 -2.23; Ta -0.51 -4.19 2.24; Ru 0.15 -4.84 -0.09; Ta -3.34 -2.89 2.25; Ru -1.30 2.29 -4.33; Ru -2.65 -0.06 -4.33; Ru 1.41 2.28 -4.33; Ta 0.51 -2.16 4.62; Ru -1.30 -2.41 -4.34; Ru 2.77 -0.06 -4.32; Ru 1.40 -2.40 -4.33; Ta -2.48 -0.73 4.60; Ru -2.60 -4.66 -0.07; Ru 2.65 4.66 -0.07; Ta 2.94 -0.74 4.62; Ta 2.38 2.06 4.61; Ta -0.59 3.46 4.60; Ta -3.04 2.07 4.61; Ru 1.37 5.41 -2.22; Ta 0.42 5.60 2.23; Ta -1.94 -3.56 4.60; Ru 0.04 4.62 -4.31; Ru 4.11 2.28 -4.32; Ru 0.06 -4.75 -4.33; Ru -1.30 0.73 -6.47; Ru 1.41 0.72 -6.46; Ru 0.06 -1.62 -6.47; Ru 2.75 4.63 -4.32; Ta 1.87 4.86 4.61; Ta 1.45 -0.07 6.92; Ru 1.36 7.00 -0.07; Ru 0.06 3.07 -6.46; Ta -1.00 -1.46 6.94; Ru -2.65 -1.62 -6.46; Ru 2.76 -1.62 -6.46; Ta -1.55 1.35 6.94; Ta 0.89 2.73 6.94; Ru -4.00 0.72 -6.46; Ru 2.76 3.07 -6.46; Ru 4.11 0.72 -6.46; Ru -1.30 -3.96 -6.47; Ru 1.41 -3.96 -6.47; Ta 1.96 -2.86 6.94; Ta -3.96 -0.07 6.92; Ta -1.38 -6.38 4.60; Ta 3.85 1.36 6.94; Ta -0.46 -4.29 6.94; Ta -3.45 -2.87 6.94; Ru 1.40 6.97 -4.31; Ru 1.41 5.41 -6.46; Ru 0.06 -0.06 -8.60; Ta 0.35 5.56 6.94; Ru -1.28 2.28 -8.61; Ru -2.65 -0.05 -8.61; Ru 1.41 2.29 -8.61; Ru -1.28 -2.39 -8.61; Ru 2.76 -0.05 -8.61; Ru 1.42 -2.40 -8.61; Ta -0.02 0.64 9.31; Ta 0.39 -2.13 9.30; Ta -2.42 -0.82 9.27; Ta 2.98 -0.82 9.27; Ru 0.07 4.63 -8.61; Ru 4.12 2.28 -8.61; Ta 2.34 2.05 9.31; Ru 0.06 -4.74 -8.61; Ta -0.65 3.38 9.30; Ta -3.07 2.05 9.31; Ru 2.77 4.62 -8.60; Ta -2.00 -3.65 9.30; Ta 1.74 4.89 9.30; Ru 0.09 -1.62 -10.70; Ru -1.30 0.72 -10.73; Ru 1.39 0.74 -10.72; Ru -2.63 -1.60 -10.71; Ru 0.06 3.09 -10.72; Ru 1.41 6.97 -8.61; Ru 2.78 -1.60 -10.71; Ta -1.37 -6.39 9.31; Ru -4.02 0.74 -10.71; Ru 2.78 3.05 -10.71; Ru -1.29 -3.94 -10.71; Ru 4.11 0.72 -10.72; Ru 1.43 -3.97 -10.71; Ru -0.52 -0.44 11.60; Ru 2.13 -0.34 11.56; Ru 0.85 2.00 11.59; Ru -1.78 1.90 11.58; Ru 0.98 -2.80 11.62; Ru -3.28 -0.34 11.56; Ru -1.78 -2.65 11.60; Ru 1.45 5.40 -10.69; Ru 3.63 1.90 11.58; Ru -0.43 4.38 11.60; Ru 2.33 4.22 11.62; Ru -0.51 -5.02 11.59; Ru 0.83 6.59 11.60"}, "run_times": ["relaxations with the learned potential PET-MAD, which propose the guest's sites, 3 runs (96 to 124 atoms): 101 to 204 s each on 16 vCPUs (AMD EPYC).", "r²SCAN relaxation, 13 runs (96 to 124 atoms): 79 to 1,956 s each on 8 vCPUs (AMD EPYC, Intel Xeon).", "r²SCAN single point, with a search for lower electronic states, in the DFT code, 2 runs (96 atoms): 659 to 938 s each on 8 vCPUs (AMD EPYC).", "PBEsol stresses of the perfect crystal, for its lattice, in the DFT code (2 atoms): 13 s on 16 vCPUs (AMD EPYC).", "PBEsol single point, with a search for lower electronic states, in the DFT code, 2 runs (96 atoms): 295 to 612 s each on 8 vCPUs (AMD EPYC).", "RPBE stresses of the perfect crystal, for its lattice, in the DFT code (2 atoms): 13 s on 16 vCPUs (AMD EPYC).", "RPBE single point, with a search for lower electronic states, in the DFT code, 2 runs (96 atoms): 255 to 512 s each on 8 vCPUs (AMD EPYC).", "r²SCAN single point, with a search for lower electronic states, in the DFT code (124 atoms): 1,109 s on 16 vCPUs (Intel Xeon).", "r²SCAN single point, with a search for lower electronic states, in the DFT code, 10 runs (124 to 125 atoms): 49 to 83 s each on one H100.", "PBEsol single point, with a search for lower electronic states, in the DFT code, 3 runs (124 atoms): 380 to 1,475 s each on 16 vCPUs (AMD EPYC, Intel Xeon).", "RPBE single point, with a search for lower electronic states, in the DFT code, 3 runs (124 atoms): 409 to 1,455 s each on 16 vCPUs (AMD EPYC, Intel Xeon).", "r²SCAN relaxation, in which at least one calculation stopped for want of memory, 6 runs: 344 to 829 s each on 8 vCPUs (AMD EPYC, Intel Xeon).", "r²SCAN relaxation (124 atoms): 16 s on one H200.", "r²SCAN relaxation, 4 runs (124 to 125 atoms): 513 to 1,690 s each on 16 vCPUs (AMD EPYC, Intel Xeon).", "r²SCAN relaxation (124 atoms): 19 s on one H100.", "r²SCAN single point, with a search for lower electronic states, in the DFT code (124 atoms): 65 s on one H200.", "PBEsol single point, with a search for lower electronic states, in the DFT code, 3 runs (124 to 125 atoms): 32 to 39 s each on one H100.", "RPBE single point, with a search for lower electronic states, in the DFT code, 3 runs (124 to 125 atoms): 37 to 45 s each on one H100."]}